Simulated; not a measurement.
{"formula": "SrPuRuO6", "space_group": "P-31c", "property": "effective masses", "method": {"name": "r²SCAN without spin–orbit coupling or phonons, as the bare bands' conductivity masses, averaged over each edge's carriers at 300 K", "program": "The DFT code and BoltzTraP2 26.3.1"}, "notes": ["A carrier's mass is the harmonic mean over directions.", "The distance to the next band is the least at one k-point, among the states within 0.1 eV of the edge.", "The masses are averaged over magnetic domains.", "The moments are held in their order, which a real crystal may have lost at 300 K. Another order, even of nearly the same energy, can halve or double a heavy mass.", "Values are capped at 50 mₑ. A heavier mass is only rough, and the interpolation's noise can make it far too light.", "In reality an actinide's 5f bands are much changed by spin–orbit coupling and by correlation, which are left out, so the figures for any edge that is made of them are only a rough guide.", "The remaining notes are on the crystal's structure and ground state.", "A partly filled 5f shell has several states in r²SCAN, and a calculation can end in one that is up to 0.1 eV per atom above the lowest, with another gap and another ranking of the magnetic orders.", "r²SCAN puts the filled 5f levels of plutonium too high and the empty ones too low, so the real gap may be much wider than r²SCAN's, as it was by 1.5 to 2 eV in our tests of three dioxides.", "With spin–orbit coupling a gap in r²SCAN is usually too narrow, so it needn't be nearer the real one than the gap without.", "The magnetic orders were compared without spin–orbit coupling, which is strong on Ru, and can change which is lowest.", "r²SCAN can choose the wrong magnetic order, or give one to a crystal that really has none."], "caution": "Some of these results are doubtful; see the notes after them.", "values": {"electron_mass_mₑ": 11, "electron_masses_by_direction_mₑ": {"in the ab plane": 8.1, "along c": "over 50"}, "electron_density_of_states_mass_mₑ": 12, "effective_density_of_conduction_states_at_300_K_per_cm3": 1.1e+21, "distance_to_the_next_conduction_band_of_its_spin_eV": 0.01, "hole_mass_mₑ": 27, "hole_masses_by_direction_mₑ": {"in the ab plane": 23, "along c": 39}, "hole_density_of_states_mass_mₑ": 16, "effective_density_of_valence_states_at_300_K_per_cm3": 1.7e+21, "distance_to_the_next_valence_band_of_its_spin_eV": 0.0}, "structure": {"cell": {"a": 5.441, "c": 10.562}, "sites": [["Sr", "2b", 0, 0, 0], ["Pu", "2c", "1/3", "2/3", 0.25], ["Ru", "2d", "2/3", "1/3", 0.25], ["O", "12i", 0.0235, 0.3801, 0.6467]], "relaxed_in": "r²SCAN", "starting_structure": "a calculated one from the Alexandria database"}, "ground_state": {"method": "r²SCAN", "program": "dft", "energy_above_hull_meV_per_atom": 70, "magnetic_order": "antiferromagnetic"}, "notes_on_the_results": {"notes": ["Electrons: 8.09 mₑ in the ab plane and 51 along c, with a harmonic mean of 11.2. Their density-of-states mass, with all bands and valleys, is 12.2 mₑ. At the edge's own wavevector, the next band of its spin lies 0.04 eV higher. Among the states within 0.1 eV of the edge, that vertical distance falls to about 0.01 eV.", "HSE06 puts a band edge in another valley, so the masses may differ from these.", "The gap of these bands, 1.00 eV, is well under HSE06's, 2.30, so their edges may be other states than the real ones, or have other shapes.", "The magnetic cell is twice as large as the crystal's primitive cell. That folds the bands, so the next band can be the same one, brought from another wavevector.", "A check of the slopes at some points suggests that the interpolation makes the holes about 9% too heavy.", "The remaining notes are on the crystal's structure and ground state.", "The ground state's moments on plutonium are the spins alone, without the orbital moments that spin–orbit coupling brings. The real moments on plutonium, and their order, may be quite different, or they may vanish.", "In its magnetic order, a distortion shifts atoms by up to 0.02 Å, which is averaged out in the structure that is given.", "The ground state's band edges weren't searched for again with spin–orbit coupling, so its gap with that may be too wide."], "on_the_method": {"known_error": "We have no test on magnets or on bands as narrow as its electrons' and holes', whose masses depend strongly on the functional, and whose real carriers often hop as small polarons."}}, "run_times": {"this_property": ["r²SCAN single point with band energies, 8 runs (36 atoms, 96 k-points, spin-polarised): from 9.0 min (bands at 160 k-points) to 14 min (bands at 148 k-points) on 32 vCPUs (Intel Xeon), summing to 84 min.", "BoltzTraP2, band interpolation and Boltzmann transport (36 atoms, 36 bands, 327 irreducible k-points): 7 s on 4 vCPUs (AMD EPYC).", "Together these used 45 vCPU-hours."]}}